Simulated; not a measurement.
{"formula": "ZrNi2", "space_group": "Fd-3m", "property": "shifts of the vibrations at Γ with pressure", "method": {"name": "harmonic modes at Γ, from force constants by perturbation theory in r²SCAN, in cells with 2% less and more volume, with the shape and atoms relaxed", "program": "The DFT code, with our own scripts for the modes and their slopes", "known_error": "In our only test on a metal, Sb, the slope was nearly twice the measured one, while in 14 insulators without moments, half of 62 measured slopes, all under 10 cm⁻¹ per GPa, were met within 0.4."}, "notes": ["A Grüneisen parameter is −d ln ν/d ln V, and a slope is that times the frequency over the bulk modulus, both at zero pressure and 0 K.", "In our tests, two codes' Grüneisen parameters differed by up to 0.15 for lines above 170 cm⁻¹, and mostly by up to 0.4 for those from 90 to 150, and none under 90 was compared. For a line near 90 cm⁻¹ that pressure softens fast, they were −5.9 and −4.4.", "In our tests on 20 non-magnetic metals in r²SCAN, 1.5 times the k-points along each axis changed the highest line's Grüneisen parameter by 3% or less in 18, and by 10 and 14% in the other two.", "The k-points can move a metal's low modes far: in our tests a denser mesh raised one by half in one metal, and made a large imaginary one real in another.", "The remaining notes are on the crystal's structure and ground state.", "A real form can lie above another if it is made at high pressure or temperature. DFT can also misrank two forms, as r²SCAN puts rutile above anatase, and hcp Co above bcc."], "caution": "Some of these results are doubtful; see the notes after them.", "values": {"highest_mode_slope_cm-1_per_GPa": 4.0, "highest_mode_gruneisen_parameter": 2.16, "least_gruneisen_parameter_of_modes_from_50_cm-1": 1.7, "modes": [{"frequency_cm-1": 99, "symmetry": "T1u", "allowed_in": "infrared", "gruneisen_parameter": 3.9, "slope_cm-1_per_GPa": 2.1, "kinetic_energy_and_motion": "Zr 55%, Ni 45%"}, {"frequency_cm-1": 106, "symmetry": "T2u", "allowed_in": "neither Raman nor infrared", "gruneisen_parameter": 1.7, "slope_cm-1_per_GPa": 1.0, "kinetic_energy_and_motion": "Ni 100%"}, {"frequency_cm-1": 162, "symmetry": "T2g", "allowed_in": "Raman", "gruneisen_parameter": 1.8, "slope_cm-1_per_GPa": 1.6, "kinetic_energy_and_motion": "Zr 100%"}, {"frequency_cm-1": 226, "symmetry": "Eu", "allowed_in": "neither Raman nor infrared", "gruneisen_parameter": 1.93, "slope_cm-1_per_GPa": 2.4, "kinetic_energy_and_motion": "Ni 100%"}, {"frequency_cm-1": 257, "symmetry": "T1u", "allowed_in": "infrared", "gruneisen_parameter": 2.13, "slope_cm-1_per_GPa": 3.0, "kinetic_energy_and_motion": "Ni 98%"}, {"frequency_cm-1": 333, "symmetry": "A2u", "allowed_in": "neither Raman nor infrared", "gruneisen_parameter": 2.16, "slope_cm-1_per_GPa": 4.0, "kinetic_energy_and_motion": "Ni 100%"}], "bulk_modulus_GPa": 180}, "structure": {"origin_choice": 2, "cell": {"a": 6.913}, "sites": [["Zr", "8a", 0.125, 0.125, 0.125], ["Ni", "16d", 0.5, 0.5, 0.5]], "relaxed_in": "r²SCAN", "starting_structure": "a calculated one from the Materials Project"}, "ground_state": {"method": "r²SCAN", "program": "dft", "energy_above_hull_meV_per_atom": 56, "magnetic_order": "none"}, "notes_on_the_results": {"notes": ["If it's really a metal, free electrons largely hide the infrared lines.", "Its harmonic spectrum, by frozen waves, has a mode of 46i cm⁻¹ at W, so the crystal may distort at 0 K, and all of this is for the undistorted structure.", "The remaining notes are on the crystal's structure and ground state.", "Another structure of this formula, one from Alexandria in space group Cmcm, lies 40 meV per atom below the crystal."]}, "run_times": {"this_property": ["r²SCAN relaxation in a fixed cell, 3 runs (6 atoms, 10×10×10 k-mesh, 1 step): 7 to 15 s each on 4 vCPUs, summing to 30 s.", "r²SCAN DFPT Γ-point phonons with their ground state, 3 runs (6 atoms, 10×10×10 k-mesh): 2.0 to 2.6 min each on 16 vCPUs (AMD EPYC), summing to 6.8 min.", "Together these used 1.9 vCPU-hours."]}}